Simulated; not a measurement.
{"formula": "K2BaSrCl6", "space_group": "P2_1/c", "property": "electric field gradients and quadrupole couplings", "method": {"name": "r²SCAN+rVV10", "program": "dft", "known_error": "In our tests on 74 crystals, 83 quadrupole couplings of various elements lay typically 10% from the measured ones, and within 25% four times in five, though small ones can be far off."}, "notes": ["The gradients are for atoms at rest. Vzz is the tensor's principal value of largest size. A coupling is the size of eQVzz/h, for the isotope's tabulated quadrupole moment Q (Stone, IAEA, INDC(NDS)-0833, 2021). A site's number counts its element's sites in the structure's order.", "The remaining notes are on the crystal's structure and ground state.", "The gap of a halide in r²SCAN+rVV10 is typically 25 to 35% too narrow, by our tests."], "caution": "Some of these results are doubtful; see the notes after them.", "values": {"sites": {"K": {"Vzz_1e21_V_per_m2": -1.3, "asymmetry": 0.88, "isotope": "39K", "quadrupole_coupling_size_MHz": 1.89, "highest_NQR_line_MHz": 1.06}, "Ba": {"Vzz_1e21_V_per_m2": 2.23, "asymmetry": 0.74, "isotope": "137Ba", "quadrupole_coupling_size_MHz": 12.7, "highest_NQR_line_MHz": 6.92}, "Sr": {"Vzz_1e21_V_per_m2": 1.38, "asymmetry": 0.55, "isotope": "87Sr", "quadrupole_coupling_size_MHz": 10.2, "highest_NQR_line_MHz": 1.66}, "Cl1": {"Vzz_1e21_V_per_m2": 1.55, "asymmetry": 0.9, "Vzz_axis": "at 15° to its shortest bond (to Sr)", "isotope": "35Cl", "quadrupole_coupling_size_MHz": 3.07, "highest_NQR_line_MHz": 1.73}, "Cl2": {"Vzz_1e21_V_per_m2": 1.48, "asymmetry": 0.92, "Vzz_axis": "at 25° to its shortest bond (to Sr)", "isotope": "35Cl", "quadrupole_coupling_size_MHz": 2.93, "highest_NQR_line_MHz": 1.66}, "Cl3": {"Vzz_1e21_V_per_m2": 1.78, "asymmetry": 0.9, "Vzz_axis": "towards a neighbouring Sr", "isotope": "35Cl", "quadrupole_coupling_size_MHz": 3.51, "highest_NQR_line_MHz": 1.98}}}, "structure": {"cell": {"a": 7.462, "b": 8.049, "c": 13.12, "beta": 124.28}, "sites": [["K", "4e", 0.2822, 0.0818, 0.7507], ["Ba", "2a", 0, 0, 0], ["Sr", "2d", 0.5, 0, 0.5], ["Cl", "4e", 0.1126, 0.0664, 0.2588], ["Cl", "4e", 0.2656, 0.6854, 0.0737], ["Cl", "4e", 0.4017, 0.1991, 0.077]], "relaxed_in": "r²SCAN+rVV10", "starting_structure": "a calculated one from the Alexandria database"}, "ground_state": {"method": "r²SCAN+rVV10", "program": "dft", "energy_above_hull_meV_per_atom": 68, "magnetic_order": "none"}, "notes_on_the_results": {"notes": ["By Löwdin's projections, Cl1's p orbital along the axis of Vzz holds 1.84 electrons, and the two across it 1.89 each on average; Cl2's p orbital along the axis of Vzz holds 1.83 electrons, and the two across it 1.89 each on average; Cl3's p orbital along the axis of Vzz holds 1.83 electrons, and the two across it 1.89 each on average. These counts move charge from anions to cations, so they compare only between sites with like neighbours, and to about 0.03 electron. In our tests an imbalance of under 0.2 electron followed the gradient poorly.", "Where the asymmetry is near 1, Vzz's sign and axis say little."]}, "run_times": {"this_property": ["r²SCAN+rVV10 single point with electric field gradients (20 atoms, 72 k-points): 20 s on 16 vCPUs (Intel Xeon).", "r²SCAN+rVV10 single point (20 atoms, 72 k-points): 43 s on 16 vCPUs (Intel Xeon).", "Together these used 17 vCPU-minutes."]}}